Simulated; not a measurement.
{"title": "Ligand's substitution by a radical, on α-cristobalite SiO₂(101) with 4.9 single silanols per nm²: first AlMe₂Cl monomer binds at O–H and loses Me as CH₄; and in this step the radical OH replaces the grafted group's Me, which leaves as a radical", "sort": "ligand's substitution by a radical", "process": "Steps of this sort occur in a plasma's half-cycle of atomic layer deposition. These molecules and this surface are one of many combinations that were calculated for comparison, and need not be a working process.", "equation": "O–AlMeCl* + OH → O–AlCl(OH)* + Me", "notation": "A star marks what is bound to the surface. The atoms before a grafted atom count the surface's hydrogens that its ligands have taken, and it may be bonded to more. Me is methyl.", "surface": "α-cristobalite SiO₂(101) with 4.9 single silanols per nm², carrying the product of O–H* + AlMe₂Cl → O–AlMeCl* + CH₄. Its Al atom is bonded to one O and one OH of the face's own", "molecules": ["AlMe₂Cl, chlorodimethylaluminium (DMAC)", "OH, hydroxyl radical"], "series": [{"series": "on several surfaces: first AlMe₂Cl monomer binds at X–H and loses Me as CH₄; and in this step the radical OH replaces the grafted group's Me, which leaves as a radical", "what_changes": "the surface", "here": "α-cristobalite SiO₂(101) with 4.9 single silanols per nm²"}, {"series": "on α-cristobalite SiO₂(101) with 4.9 single silanols per nm²: first a precursor of Al binds at O–H and loses Me as CH₄; and in this step the radical OH replaces the grafted group's Me, which leaves as a radical", "what_changes": "the rest of the precursor", "here": "AlMe₂Cl monomer"}, {"series": "on α-cristobalite SiO₂(101) with 4.9 single silanols per nm²: first AlMe₂Cl monomer binds at O–H and loses Me as CH₄; and in this step the radical OH replaces the grafted group's L, which leaves as a radical", "what_changes": "which ligand L reacts", "here": "Me"}, {"series": "on α-cristobalite SiO₂(101) with 4.9 single silanols per nm²: first AlMe₂Cl monomer binds at O–H and loses Me as CH₄; and in this step the radical R replaces the grafted group's Me, which leaves as a radical", "what_changes": "the radical R", "here": "OH"}], "method": {"slab": "The slab was cut from the bulk crystal, with two sheets of tetrahedra. Its lowest layers are held at the bulk's places, and their cut bonds are capped with H. Its top was annealed with the learned potential PET-MAD-S 1.6, and r²SCAN+rVV10 then chose among several forms. The cell has r²SCAN+rVV10's own lattice constants. For this record DFT relaxed all but the 40 held atoms of the slab's 117 (AlSi₃₂CH₁₈O₆₄Cl), in a periodic cell of 12.86 by 12.86 Å at 99° (1.63 nm²) that is 25 Å high.", "dft": "Plane-wave PAW DFT in our DFT code, with a cutoff of 540 eV (around which the plane waves fade out), the Γ point alone, Gaussian smearing of 0.01 eV and a dipole correction. Each gas is one molecule in a box, at the same cutoff. Structures were converged on r²SCAN+rVV10's own forces, to 0.03 eV/Å unless a doubt says otherwise, by our optimiser, in which a learned potential only chooses the next point. Each energy is then a single point with a search for lower electronic states, magnetic ones included. The values in HSE06-D3(BJ), rev-vdW-DF2, RPBE and ωB97M-V are such single points on r²SCAN+rVV10's structures, and not those methods' own minima or saddles. RPBE has no dispersion term, so can put a state that dispersion binds, as it does a large adsorbed molecule, far too high.", "search": "Paths were searched with the potential PET-MAD (PET-MAD-S 1.6, learned from r²SCAN without spin), with D3(BJ) added. From 1 choice of reacting atoms it relaxed 224 poses with the bonds half made, tried to climb from 32 of them to saddles, and drove the bonds from 20 other starts, and found 14 paths, repeats included. One of the lowest paths was then tried in DFT. Each saddle has a negative curvature in DFT, and was followed down on both sides. A lower path, or another reaction altogether, may exist. Any barrier between the gas and the path's start wasn't searched for in DFT.", "clusters": "A value “on a cluster” is the slab's in ωB97M-V, plus the named method's less ωB97M-V's on CH9AlClO3Si, which is cut from each structure around the reacting atoms, with H on its 4 cut bonds. A gas is its own cluster. Those runs are our DFT code's, all-electron and scalar-relativistic, with the functionals in x2c-TZVPPall with added diffuse functions, and with no counterpoise correction. CCSD(T) is on restricted Hartree–Fock orbitals, with a frozen core and frozen natural orbitals, in x2c-TZVPPall, and MP2 adds the step to x2c-QZVPPall with diffuse functions, without extrapolating. Whatever the cluster leaves out, such as most of a molecule's binding by dispersion, stays the hybrid's. As a test of the cut, the change from r²SCAN+rVV10 to ωB97M-V in the barrier differs by 0.01 eV between cluster and slab, or 4% of that value.", "zero_point_terms": "They are harmonic, from the vibrations of 11 atoms at and around the reacting bonds, with all the others held. Each is for r²SCAN+rVV10's own states, and needn't suit a method whose value is between others.", "warnings": "The optimiser's points go through the program's interface for dynamics, which can warn of a trajectory's energy whenever the search jumps to an unrelated structure. A real change of electronic state at a given structure shows against its single point, and is then listed as a doubt."}, "known_errors": ["This sort of step hasn't been checked against measurements. Where 17 of our saddles' energies from the gas were set against experiments, mostly for small molecules on silicon and metals, r²SCAN+rVV10 was off by 0.38 eV on average (70% of their mean size), and too low in 16. On the same structures the error was 0.30 eV (55%) in rev-vdW-DF2, 0.28 eV (51%) in RPBE.", "In 97 random steps of this kind, searched with one potential, a second search with twice the tries found a path more than 0.1 eV lower, or one with no barrier, in 16, where barriers averaged 0.9 eV. Three slower ones hadn't ended, and neither search can find a mechanism that wasn't among its routes.", "On our structures, mostly of non-metals, VASP's single points repeated 133 of r²SCAN+rVV10's barriers to 0.008 eV on average (1% of their mean size), and 159 reaction energies to 0.012 eV (1%). A finer k-mesh moved such values by under 0.01 eV on average (under 1%), and by 0.17 eV at most.", "Energies are electronic ones, extrapolated to no smearing, with no zero-point, thermal or entropy terms and no spin–orbit coupling. They hold for this slab and coverage, and the slab's size wasn't varied for this case."], "doubts": ["Some of these results are doubtful; see the notes after them."], "reacting_bonds": {"site_and_mechanism": "at the grafted Al", "bonds_to_form": ["Al112–O118"], "bonds_to_break": ["Al112–C113"]}, "outcome": "One saddle was found on the path.", "values": [{"quantity": "barrier", "definition": "The energy of the saddle less that of the path's start.", "eV": {"r²SCAN+rVV10": 0.16, "CCSD(T) on a cluster": 0.25, "HSE06-D3(BJ)": 0.23, "rev-vdW-DF2": 0.15, "RPBE": 0.32, "ωB97M-V": 0.19}, "agreement": "The slab's 4 methods with dispersion span 0.08 eV, or 50% of r²SCAN+rVV10's value.", "zero_point_term_to_add_eV": {"r²SCAN+rVV10": 0.04}}, {"quantity": "saddle's energy from the gas", "definition": "The energy of the saddle less that of the reactants apart. It's negative where the saddle lies below the gas's level.", "eV": {"r²SCAN+rVV10": -1.46, "CCSD(T) on a cluster": -1.2, "HSE06-D3(BJ)": -1.22, "rev-vdW-DF2": -1.51, "RPBE": -1.17, "ωB97M-V": -1.23}, "agreement": "The slab's 4 methods with dispersion agree on the sign, and span 0.29 eV, or 20% of r²SCAN+rVV10's value. RPBE, without dispersion, has the same sign as r²SCAN+rVV10.", "zero_point_term_to_add_eV": {"r²SCAN+rVV10": 0.08}}, {"quantity": "reverse barrier", "definition": "The energy of the saddle less that of the path's end.", "eV": {"r²SCAN+rVV10": 0.68, "CCSD(T) on a cluster": 0.88, "HSE06-D3(BJ)": 0.73, "rev-vdW-DF2": 0.55, "RPBE": 0.66, "ωB97M-V": 0.76}, "agreement": "The slab's 4 methods with dispersion span 0.21 eV, or 31% of r²SCAN+rVV10's value.", "zero_point_term_to_add_eV": {"r²SCAN+rVV10": 0.06}}, {"quantity": "adsorption energy, with the surface already a radical", "definition": "The energy of the path's start less that of the reactants apart. In that state the surface already has unpaired spins, so the gas isn't merely adsorbed. Only places near the reacting sites were searched.", "eV": {"r²SCAN+rVV10": -1.61, "CCSD(T) on a cluster": -1.46, "HSE06-D3(BJ)": -1.44, "rev-vdW-DF2": -1.66, "RPBE": -1.5, "ωB97M-V": -1.41}, "agreement": "The slab's 4 methods with dispersion agree on the sign, and span 0.25 eV, or 16% of r²SCAN+rVV10's value. RPBE, without dispersion, has the same sign as r²SCAN+rVV10.", "zero_point_term_to_add_eV": {"r²SCAN+rVV10": 0.04}}, {"quantity": "reaction energy", "definition": "The energy of the products apart less that of the reactants apart. It's negative where the step releases energy. The surface after was relaxed from this path's end, and may not be in its lowest form.", "eV": {"r²SCAN+rVV10": -2.0, "CCSD(T) on a cluster": -1.97, "HSE06-D3(BJ)": -1.81, "rev-vdW-DF2": -1.95, "RPBE": -1.87, "ωB97M-V": -1.87}, "agreement": "The slab's 4 methods with dispersion agree on the sign, and span 0.19 eV, or 9% of r²SCAN+rVV10's value. RPBE, without dispersion, has the same sign as r²SCAN+rVV10.", "zero_point_term_to_add_eV": {"r²SCAN+rVV10": -0.02}}, {"quantity": "reaction energy to the lowest product found", "definition": "The same equation's energy, to the lowest product of a separate search over sites and conformers, which a learned potential proposed and DFT relaxed. No path to that product was calculated. This case's series take this value. Its route or site, before it relaxed: at the grafted Al. In it Al112 is bonded to O98, O118, O105 and Cl117; O118 is bonded to H119 and Al112.", "eV": {"r²SCAN+rVV10": -2.21, "HSE06-D3(BJ)": -2.01, "rev-vdW-DF2": -2.13, "RPBE": -2.02, "ωB97M-V": -2.06}, "agreement": "The slab's 4 methods with dispersion agree on the sign, and span 0.20 eV, or 9% of r²SCAN+rVV10's value. RPBE, without dispersion, has the same sign as r²SCAN+rVV10."}, {"quantity": "reaction energy before anything leaves", "definition": "The energy of the path's end less that of the reactants apart.", "eV": {"r²SCAN+rVV10": -2.14, "CCSD(T) on a cluster": -2.08, "HSE06-D3(BJ)": -1.95, "rev-vdW-DF2": -2.07, "RPBE": -1.83, "ωB97M-V": -1.99}, "agreement": "The slab's 4 methods with dispersion agree on the sign, and span 0.19 eV, or 9% of r²SCAN+rVV10's value. RPBE, without dispersion, has the same sign as r²SCAN+rVV10.", "zero_point_term_to_add_eV": {"r²SCAN+rVV10": 0.02}}, {"quantity": "desorption energy of what leaves", "definition": "The energy of the products apart less that of the path's end. It includes the surface's relaxation afterwards, and no barrier to it was searched for.", "eV": {"r²SCAN+rVV10": 0.13, "CCSD(T) on a cluster": 0.12, "HSE06-D3(BJ)": 0.14, "rev-vdW-DF2": 0.12, "RPBE": -0.04, "ωB97M-V": 0.12}, "agreement": "The slab's 4 methods with dispersion agree on the sign, and span 0.02 eV, or 15% of r²SCAN+rVV10's value. RPBE, without dispersion, has the opposite sign to r²SCAN+rVV10.", "zero_point_term_to_add_eV": {"r²SCAN+rVV10": -0.04}}], "rate_constants": {"about": "log₁₀ of rates in s⁻¹ over one saddle at one site, by harmonic transition-state theory. Each takes its method's energies, and r²SCAN+rVV10's quantum vibrations of the atoms that the zero-point terms cover, with those under 50 cm⁻¹ raised to that. The spread is that of the methods with dispersion. It isn't the whole error, since tunnelling, other paths, anharmonic motion and the other atoms' entropy are left out. None is given where a barrier is too low for the theory, or from a molecule that the method binds by under 3kT. They haven't been checked against measurements, and aren't rates of growth or etching.", "tables": [{"of": "From the path's start over the saddle. The molecule can desorb instead, so this doesn't rank gases by how readily they react.", "rates": [{"celsius": 100, "log10_per_second": {"r²SCAN+rVV10": 8.7, "CCSD(T) on a cluster": 7.4, "HSE06-D3(BJ)": 7.8, "rev-vdW-DF2": 8.9, "RPBE": 6.5, "ωB97M-V": 8.3}, "spread_in_decades": 1.5}, {"celsius": 200, "log10_per_second": {"r²SCAN+rVV10": 9.2, "CCSD(T) on a cluster": 8.2, "HSE06-D3(BJ)": 8.5, "rev-vdW-DF2": 9.3, "RPBE": 7.5, "ωB97M-V": 8.9}, "spread_in_decades": 1.1}, {"celsius": 300, "log10_per_second": {"r²SCAN+rVV10": 9.5, "CCSD(T) on a cluster": 8.7, "HSE06-D3(BJ)": 8.9, "rev-vdW-DF2": 9.6, "RPBE": 8.1, "ωB97M-V": 9.3}, "spread_in_decades": 0.9}, {"celsius": 400, "log10_per_second": {"r²SCAN+rVV10": 9.7, "CCSD(T) on a cluster": 9.0, "HSE06-D3(BJ)": 9.2, "rev-vdW-DF2": 9.8, "RPBE": 8.5, "ωB97M-V": 9.5}, "spread_in_decades": 0.8}]}, {"of": "Backwards from the path's end over the saddle. The molecule can desorb instead, so this doesn't rank gases by how readily they react.", "rates": [{"celsius": 100, "log10_per_second": {"r²SCAN+rVV10": null, "CCSD(T) on a cluster": null, "HSE06-D3(BJ)": 0.0, "rev-vdW-DF2": null, "RPBE": null, "ωB97M-V": null}}]}]}, "notes": ["DFT's first path began at +0.56 eV from the reactants apart in r²SCAN+rVV10, had no saddle, and left the barrier unknown. It then tried the proposed paths that have saddles. This record gives the second path. The first's last energy is -2.02 eV."], "states": {"about": "All of these are r²SCAN+rVV10's, unless a key names another method. An atom's number is its place in the cell, and a bonded neighbour is any atom within about 1.3 times the sum of the covalent radii, which at a saddle can be a mere contact. Energies count from the surface before the step, with any arriving gas far away. An imaginary wavenumber is from DFT's curvature along a direction that the optimiser's model gave, so its size is a lower limit. Stiff vibrations are the harmonic ones above 1300 cm⁻¹, of the atoms around the reacting bonds alone. Atoms' moments are Hirshfeld's. A slab's gap and edges are those of the whole thin slab at its k-points, surface states and underside included, so they aren't the material's own. Where a molecule has no bound empty level, its LUMO is a state of its box. The dipole is the whole cell's, and is positive where its positive end is on top.", "in_order": [{"state": "the surface before the step", "is": "a minimum", "lengths_Å": {"Al112–C113": 1.93}, "stiff_vibrations_per_cm": [1447, 1450, 3017, 3090, 3092, 3548], "bonded_neighbours_Å": {"Al112": "O98 1.73, O105 1.96, C113 1.93, Cl117 2.16", "C113": "H114 1.09, H116 1.09, H115 1.09, Al112 1.93"}, "bader_charges_e": {"Al112": 2.5, "C113": -0.75}, "gap_eV": {"r²SCAN+rVV10": 5.53, "HSE06-D3(BJ)": 6.41}, "band_edges_from_the_vacuum_eV": {"r²SCAN+rVV10": {"highest_filled": -7.33, "lowest_empty": -1.79}, "HSE06-D3(BJ)": {"highest_filled": -7.99, "lowest_empty": -1.58}}, "dipole_e_Å": -0.28}, {"state": "the arriving gas", "is": "a molecule of HO", "stiff_vibrations_per_cm": [3717], "bonded_neighbours_Å": {"O118": "H119 0.97"}, "bader_charges_e": {"O118": -0.56}, "moments_muB": {"molecule": 1.0, "O118": 0.96}, "homo_lumo_gap_eV": {"r²SCAN+rVV10": 2.34, "HSE06-D3(BJ)": 4.1}}, {"state": "the path's start", "is": "a minimum", "energy_eV": -1.61, "lengths_Å": {"Al112–O118": 1.69, "Al112–C113": 2.33}, "stiff_vibrations_per_cm": [1395, 1406, 3078, 3245, 3266, 3782, 3910], "bonded_neighbours_Å": {"Al112": "O98 1.69, O118 1.69, Cl117 2.12, C113 2.33", "C113": "H116 1.08, H114 1.08, H115 1.08, Al112 2.33", "O118": "H119 0.96, Al112 1.69"}, "bader_charges_e": {"Al112": 2.52, "C113": -0.3, "O118": -1.4, "sum over the atoms from the gas": -0.81}, "moments_muB": {"cell": 1.0, "C113": 0.63}, "gap_eV": {"r²SCAN+rVV10": 2.64, "HSE06-D3(BJ)": 3.48}, "dipole_e_Å": 0.3, "other_bonds_since_the_reactants": "O105–Al112 parted"}, {"state": "the saddle", "is": "a saddle", "energy_eV": -1.46, "lengths_Å": {"Al112–O118": 1.73, "Al112–C113": 2.31}, "angles_deg": {"C113–Al112–O118": 80}, "imaginary_wavenumber_per_cm": 55, "stiff_vibrations_per_cm": [1391, 1437, 3069, 3218, 3276, 3669, 3872], "bonded_neighbours_Å": {"Al112": "O98 1.70, O118 1.73, Cl117 2.15, C113 2.31", "C113": "H116 1.08, H114 1.08, H115 1.09, Al112 2.31", "O118": "H119 0.96, Al112 1.73"}, "bader_charges_e": {"Al112": 2.53, "C113": -0.31, "O118": -1.31}, "moments_muB": {"cell": 1.0, "C113": 0.57, "O118": 0.2}, "gap_eV": {"r²SCAN+rVV10": 2.39, "HSE06-D3(BJ)": 3.28}, "dipole_e_Å": 0.2, "other_bonds_since_the_reactants": "O105–Al112 parted"}, {"state": "the path's end", "is": "a minimum", "energy_eV": -2.14, "lengths_Å": {"Al112–O118": 1.69, "Al112–C113": 4.4}, "stiff_vibrations_per_cm": [1406, 1414, 3105, 3279, 3283, 3547, 3902], "bonded_neighbours_Å": {"Al112": "O118 1.69, O98 1.72, O105 1.94, Cl117 2.14", "C113": "H116 1.08, H115 1.08, H114 1.08", "O118": "H119 0.96, Al112 1.69"}, "bader_charges_e": {"Al112": 2.56, "C113": -0.12, "O118": -1.44}, "moments_muB": {"cell": 1.0, "C113": 0.79}, "gap_eV": {"r²SCAN+rVV10": 3.61, "HSE06-D3(BJ)": 4.27}, "dipole_e_Å": -0.18}, {"state": "the surface after the step", "is": "a minimum", "lengths_Å": {"Al112–O118": 1.69}, "stiff_vibrations_per_cm": [3531, 3945], "bonded_neighbours_Å": {"Al112": "O118 1.69, O98 1.72, O105 1.93, Cl117 2.14", "O118": "H119 0.95, Al112 1.69"}, "bader_charges_e": {"Al112": 2.56, "O118": -1.44}, "gap_eV": {"r²SCAN+rVV10": 5.95, "HSE06-D3(BJ)": 7.08}, "band_edges_from_the_vacuum_eV": {"r²SCAN+rVV10": {"highest_filled": -7.62, "lowest_empty": -1.67}, "HSE06-D3(BJ)": {"highest_filled": -8.55, "lowest_empty": -1.47}}, "dipole_e_Å": -0.16}, {"state": "the leaving gas", "is": "a molecule of CH₃", "stiff_vibrations_per_cm": [1401, 1401, 3116, 3296, 3296], "bonded_neighbours_Å": {"C113": "H114 1.08, H115 1.08, H116 1.08"}, "bader_charges_e": {"C113": -0.1}, "moments_muB": {"molecule": 1.0, "C113": 0.82}, "homo_lumo_gap_eV": {"r²SCAN+rVV10": 3.84, "HSE06-D3(BJ)": 4.4}}]}, "structures": {"about": "Positions in Å of the reacting groups and the atoms that hold them, with the vacuum along +z. The slab is periodic in its plane, so two bonded atoms may be printed a cell apart. The minima and saddles are r²SCAN+rVV10's.", "the path's start": "O98 1.25 11.24 13.87; O105 4.87 11.48 14.17; Al112 1.43 11.31 15.54; C113 2.95 9.58 15.91; H114 3.74 10.23 16.25; H115 2.93 9.29 14.87; H116 2.43 8.96 16.63; Cl117 2.47 13.00 16.30; O118 0.17 10.66 16.48; H119 0.07 10.85 17.41", "the saddle": "O98 1.62 11.26 13.86; O105 4.61 11.41 14.07; Al112 2.46 11.60 15.30; C113 3.60 9.83 16.25; H114 4.50 10.40 16.43; H115 3.52 9.26 15.33; H116 3.09 9.41 17.10; Cl117 3.28 13.55 15.72; O118 1.39 11.22 16.61; H119 1.59 11.57 17.48", "the path's end": "O98 1.63 11.30 13.83; O105 4.57 11.40 14.04; Al112 2.89 11.42 14.99; C113 6.12 9.15 16.91; H114 6.85 9.60 16.25; H115 5.41 8.43 16.54; H116 6.16 9.38 17.97; Cl117 2.98 13.36 15.90; O118 3.06 10.06 15.97; H119 3.64 10.01 16.73"}, "notes_on_the_results": {"doubts": ["In the path's start the surface's own atoms have moments of 0.9 μB in all, where they had almost none. So an electron has already passed, or a bond has opened, and any value that counts from that state isn't from the unreacted gas.", "One of the potential's lowest adsorbed complexes reacted as DFT relaxed it, by this step or another, so there may be a way with no barrier, or a deeper well before the saddle.", "At the saddle none of the step's own bonds is clearly forming or breaking: each is either well beyond a bond's length or little changed by the unstable mode, in which Al112 moves most. So it's either a very loose saddle or that of another motion on the way, such as a group's turning. Values that rest on it are this path's, and a better path may lie lower."]}, "run_times": ["search for the lowest product with the learned potential PET-MAD and D3(BJ), 2 runs (119 to 122 atoms): 338 to 729 s each on 16 vCPUs (AMD EPYC).", "first guesses at the step's saddles with the learned potential PET-MAD and D3(BJ) (122 atoms): 319 s on 16 vCPUs (Intel Xeon).", "relaxations with a learned potential, and not DFT (117 atoms): 44 s on one shared H100.", "checks of the proposed structures with the learned potential PET-MAD and D3(BJ) (122 atoms): 39 s on 8 vCPUs (Intel Xeon).", "r²SCAN+rVV10 relaxation in our DFT code, with the learned potential PET-MAD choosing the steps, 14 runs (112 to 119 atoms): 32 to 1,105 s each on 16 vCPUs (AMD EPYC, Intel Xeon).", "r²SCAN+rVV10 single point in our DFT code, with a search for lower electronic states, 19 runs (112 to 119 atoms): 43 to 561 s each on 16 vCPUs (AMD EPYC, AMD EPYC 9755, Intel Xeon, Intel Xeon 6975P-C).", "r²SCAN+rVV10 relaxation of a molecule in our DFT code, with the learned potential PET-MAD choosing the steps, 4 runs (2 to 10 atoms): 18 to 38 s each on 8 vCPUs (AMD EPYC).", "r²SCAN+rVV10 single point of a molecule in our DFT code, with a search for lower electronic states, 4 runs (2 to 10 atoms): 20 to 36 s each on 8 vCPUs (AMD EPYC, AMD EPYC 9755).", "search for the step's paths with the learned potential PET-MAD and D3(BJ) (119 atoms): 6,756 s on 16 vCPUs (AMD EPYC).", "r²SCAN+rVV10 search for saddles and their ends in our DFT code, with the learned potential PET-MAD choosing the steps, 2 runs (119 atoms): 1,855 to 12,973 s each on 16 vCPUs (AMD EPYC, Intel Xeon).", "rev-vdW-DF2 single point in our DFT code, with a search for lower electronic states, 2 runs (115 to 117 atoms): 38 to 39 s each on 16 vCPUs (AMD EPYC).", "RPBE single point in our DFT code, with a search for lower electronic states, 2 runs (115 to 117 atoms): 31 to 35 s each on 16 vCPUs (AMD EPYC).", "HSE06-D3(BJ) single point in our DFT code, with a search for lower electronic states (115 atoms): 17 s on one H100.", "ωB97M-V single point in our DFT code, with a search for lower electronic states (115 atoms): 25 s on one H100.", "rev-vdW-DF2 single point of a molecule in our DFT code, with a search for lower electronic states, 3 runs (2 to 4 atoms): 17 to 22 s each on 8 vCPUs (AMD EPYC, AMD EPYC 9755).", "RPBE single point of a molecule in our DFT code, with a search for lower electronic states, 3 runs (2 to 4 atoms): 9 to 12 s each on 8 vCPUs (AMD EPYC, AMD EPYC 9755).", "HSE06-D3(BJ) single point of a molecule in our DFT code, with a search for lower electronic states, 3 runs (2 to 4 atoms): 11 to 14 s each on 8 vCPUs (AMD EPYC, AMD EPYC 9755).", "ωB97M-V single point of a molecule in our DFT code, with a search for lower electronic states, 3 runs (2 to 4 atoms): 33 to 68 s each on 8 vCPUs (AMD EPYC, AMD EPYC 9755).", "HSE06-D3(BJ) single point in our DFT code, with a search for lower electronic states (117 atoms): 19 s on one H200.", "ωB97M-V single point in our DFT code, with a search for lower electronic states (117 atoms): 27 s on one H200.", "rev-vdW-DF2 single points on 2 structures in our DFT code, with a search for lower electronic states (119 atoms): 115 s on 16 vCPUs (AMD EPYC).", "RPBE single points on 2 structures in our DFT code, with a search for lower electronic states (119 atoms): 98 s on 16 vCPUs (Intel Xeon).", "HSE06-D3(BJ) single points on 2 structures in our DFT code, with a search for lower electronic states (119 atoms): 32 s on one H100.", "ωB97M-V single points on 2 structures in our DFT code, with a search for lower electronic states (119 atoms): 55 s on one H100.", "r²SCAN+rVV10 force constants by finite differences in our DFT code, 7 runs (115 to 119 atoms): 318 to 2,137 s each on 16 vCPUs (AMD EPYC, AMD EPYC 9755, Intel Xeon, Intel Xeon 6975P-C).", "r²SCAN+rVV10 force constants by finite differences in our DFT code, 3 runs (2 to 4 atoms): 64 to 194 s each on 8 vCPUs (AMD EPYC, AMD EPYC 9755).", "rev-vdW-DF2 single points on 4 structures in our DFT code, with a search for lower electronic states (119 atoms): 210 s on 16 vCPUs (AMD EPYC).", "RPBE single points on 4 structures in our DFT code, with a search for lower electronic states (119 atoms): 615 s on 16 vCPUs (Intel Xeon).", "HSE06-D3(BJ) single points on 4 structures in our DFT code, with a search for lower electronic states (119 atoms): 56 s on one H100.", "ωB97M-V single points on 4 structures in our DFT code, with a search for lower electronic states (119 atoms): 139 s on one H100.", "single points of a molecule or a capped cluster in HSE06-D3(BJ), ωB97M-V, r²SCAN+rVV10, in a triple-zeta basis, in our DFT code, 7 runs (2 to 16 atoms): 5 to 17 s each on 8 vCPUs (AMD EPYC, Intel Xeon).", "CCSD(T) of a molecule or a capped cluster in a triple-zeta basis, with MP2 in a quadruple-zeta one, in our DFT code, 5 runs (12 to 16 atoms): 21 to 163 s each on 16 vCPUs (AMD EPYC, Intel Xeon).", "CCSD(T) of a molecule or a capped cluster in a triple-zeta basis, with MP2 in a quadruple-zeta one, in our DFT code, 2 runs (2 to 4 atoms): 6 s each on 8 vCPUs (AMD EPYC, Intel Xeon)."]}